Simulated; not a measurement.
{"material": "monolayer PtSe₂ on W(100)", "family": "contacts to monolayer semiconductors", "design": {"channel": "PtSe2", "contact": "W", "face": "(100)"}, "system": "monolayer PtSe₂ on W(100)", "channel": "PtSe₂", "contact": "W", "contact_structure": "bcc", "contact_face": "(100)", "method": "One unstrained sheet on a slab of the contact, relaxed in r²SCAN+rVV10 by our DFT code, with 0.1 eV of Gaussian smearing, from a structure that the learned potential PET-MAD had chosen and relaxed. The free sheet's HSE06 band edges, with spin–orbit shifts from r²SCAN in VASP, are placed by the electrostatic potential at the sheet's innermost atoms. The values are the cells' weighted mean.", "check_against_measurements": {"summary": "Against published spectra of 18 monolayers on clean conductors (such as those of Bruix et al.), hole barriers were 0.20 eV off (root mean square, and 0.64 at worst), and the change from one channel to another 0.13 eV off, while three monolayer transistors' electron barriers (Xing et al. and Liu et al.) were 0.16 to 0.63 eV under the calculated ones. The change from one contact to another is much less sure: in those spectra it was 0.23 eV off, no better than predicting no change (0.20), and in devices, mostly of thicker flakes that were calculated as one sheet, it was 0.34 eV off against 0.42, a gain that rests on one laboratory's series, with only 5 of 14 large calculated changes measured at half their size or more. One more measured contact gave no result, as its relaxation didn't settle. A later comparison, with one spectrum each of MoSSe, WSSe, PtTe₂, phosphorene, arsenene and PbI₂ (such as that of Sakano et al.), was worse: their hole barriers were 0.38 eV off (0.73 for phosphorene), and a change of channel 0.41 eV, against 0.73 for predicting none. Beyond those, only the dichalcogenides of Mo and W, PtSe₂, InSe and GaSe were compared. The other properties, the metallic compounds and most of the other contacts weren't.", "properties": {"electron barrier": {"bar": "missed, with an error of 0.23 eV in a change of contact in spectra, against 0.20 for predicting no change, though it met the bar in devices and, over all the spectra, for a change of channel", "least_change_taken_as_resolved": "0.45 eV"}, "hole barrier": {"bar": "missed, with an error of 0.23 eV in a change of contact in spectra, against 0.20 for predicting no change, though it met the bar in devices and, over all the spectra, for a change of channel", "least_change_taken_as_resolved": "0.45 eV"}}, "failed": {"a barrier's change between two contacts, against spectra": "an error in a change of 0.23 eV, against a bar of 0.40 and 0.20 for predicting no change, though it beat that against devices"}}, "limits": "This is an ideal, clean and static contact to an undoped sheet, unlike a metal that is evaporated straight onto one. The free sheet's edges are moved rigidly, which leaves out the contact's screening of the gap and the mixing of their states. Barriers read from transistors can be far lower. Only pure Fe, Co and Ni have spin, and no charge density wave is looked for, though a contact's free top layer can relax into one. The sheet can shift one thin slab's work function by up to about 0.3 eV.", "caution": "Some of these results are doubtful; see the notes after them.", "definitions": "The electron barrier is the sheet's conduction edge less the Fermi level, and the hole barrier the Fermi level less its valence edge. The spacing is between the two facing planes of atoms. The work of separation parts the two without letting either relax.", "free_sheet": {"structure": "1T", "lattice_A": [3.684, 3.684], "ionisation_energy_eV": 5.874, "electron_affinity_eV": 4.133}, "values": {"electron_barrier_eV": 1.848, "hole_barrier_eV": -0.106, "work_function_of_slab_underside_eV": 4.223, "vacuum_level_change_on_adding_sheet_eV": 0.782, "rigid_work_of_separation_J_per_m2": 5.021, "spacing_between_outer_planes_A": 1.814}, "cells": [{"contact_thickness": "6 planes", "contact_strains": [0.0094, -0.0287], "area_A2": 58.78, "weight": 0.5, "values": {"electron_barrier_eV": 1.963, "hole_barrier_eV": -0.221, "work_function_of_slab_underside_eV": 4.241, "vacuum_level_change_on_adding_sheet_eV": 0.632, "rigid_work_of_separation_J_per_m2": 4.961, "spacing_between_outer_planes_A": 1.83}, "largest_force_eV_per_A": 0.03, "structure_from_learned_potential": {"cell_A": [[0.0, 6.382, 0.0], [-9.211, -3.191, 0.0], [0.0, 0.0, 26.894]], "symbols": ["Pt", "Se", "Se", "Pt", "Se", "Se", "Pt", "Se", "Se", "Pt", "Se", "Se", "Pt", "Se", "Se", "W", "W", "W", "W", "W", "W", "W", "W", "W", "W", "W", "W", "W", "W", "W", "W", "W", "W", "W", "W", "W", "W", "W", "W", "W", "W", "W", "W", "W", "W", "W", "W", "W", "W", "W", "W"], "positions_A": [[-12.282, 3.617, 19.503], [-12.287, 5.986, 19.894], [-10.624, 4.804, 16.162], [-8.665, 3.71, 17.812], [-8.836, 5.457, 19.538], [-6.54, 4.553, 16.881], [-10.502, 6.874, 18.489], [-9.984, 9.583, 19.816], [-8.829, 7.749, 16.886], [-4.862, 3.683, 18.49], [-5.367, 6.361, 19.795], [-3.077, 4.719, 17.018], [-6.697, 6.897, 17.807], [-6.524, 8.637, 19.535], [-4.728, 7.994, 16.163], [0.059, -0.034, 14.834], [-3.073, -0.028, 14.879], [-6.202, -0.036, 14.832], [0.01, 3.232, 14.73], [-3.073, 3.249, 14.815], [-6.155, 3.23, 14.73], [-1.513, 4.796, 13.302], [-4.625, 4.796, 13.301], [-7.719, -1.594, 13.249], [-1.553, 1.579, 13.281], [-4.586, 1.578, 13.28], [-7.632, 1.596, 13.25], [-3.07, 3.191, 11.631], [-6.141, 3.191, 11.631], [0.0, 6.382, 11.631], [-3.07, 0.0, 11.631], [-6.141, 0.0, 11.631], [0.0, 3.191, 11.631], [-4.606, 1.595, 10.089], [-7.676, 1.595, 10.089], [-1.535, 4.786, 10.089], [-4.606, 4.786, 10.089], [-7.676, -1.595, 10.089], [-1.535, 1.595, 10.089], [-6.141, 0.0, 8.415], [0.0, 3.191, 8.415], [-3.07, 3.191, 8.415], [-6.141, 3.191, 8.415], [0.0, 6.382, 8.415], [-3.07, 0.0, 8.415], [-7.676, -1.595, 7.0], [-1.535, 1.595, 7.0], [-4.606, 1.595, 7.0], [-7.676, 1.595, 7.0], [-1.535, 4.786, 7.0], [-4.606, 4.786, 7.0]]}, "structure_after_dft": {"cell_A": [[0.0, 6.382, 0.0], [-9.211, -3.191, 0.0], [0.0, 0.0, 26.894]], "symbols": ["Pt", "Se", "Se", "Pt", "Se", "Se", "Pt", "Se", "Se", "Pt", "Se", "Se", "Pt", "Se", "Se", "W", "W", "W", "W", "W", "W", "W", "W", "W", "W", "W", "W", "W", "W", "W", "W", "W", "W", "W", "W", "W", "W", "W", "W", "W", "W", "W", "W", "W", "W", "W", "W", "W", "W", "W", "W"], "positions_A": [[-12.284, 3.637, 19.395], [-12.291, 6.01, 19.866], [-10.596, 4.796, 16.138], [-8.599, 3.724, 17.855], [-8.808, 5.53, 19.513], [-6.531, 4.565, 16.855], [-10.512, 6.904, 18.437], [-10.0, 9.635, 19.774], [-8.84, 7.766, 16.86], [-4.859, 3.705, 18.432], [-5.358, 6.426, 19.752], [-3.078, 4.717, 17.002], [-6.771, 6.908, 17.844], [-6.557, 8.708, 19.507], [-4.761, 7.984, 16.136], [0.052, -0.043, 14.782], [-3.07, -0.028, 14.869], [-6.196, -0.044, 14.78], [0.017, 3.231, 14.698], [-3.072, 3.228, 14.786], [-6.155, 3.235, 14.694], [-1.529, 4.792, 13.269], [-4.611, 4.792, 13.268], [-7.707, -1.596, 13.23], [-1.546, 1.575, 13.286], [-4.594, 1.574, 13.284], [-7.645, 1.596, 13.23], [-3.07, 3.191, 11.637], [-6.141, 3.191, 11.637], [0.0, 6.382, 11.637], [-3.07, 0.0, 11.637], [-6.141, 0.0, 11.637], [0.0, 3.191, 11.637], [-4.606, 1.595, 10.094], [-7.676, 1.595, 10.094], [-1.535, 4.786, 10.094], [-4.606, 4.786, 10.094], [-7.676, -1.595, 10.094], [-1.535, 1.595, 10.094], [-6.141, 0.0, 8.451], [0.0, 3.191, 8.451], [-3.07, 3.191, 8.451], [-6.141, 3.191, 8.451], [0.0, 6.382, 8.451], [-3.07, 0.0, 8.451], [-7.676, -1.595, 7.031], [-1.535, 1.595, 7.031], [-4.606, 1.595, 7.031], [-7.676, 1.595, 7.031], [-1.535, 4.786, 7.031], [-4.606, 4.786, 7.031]]}}, {"contact_thickness": "7 planes", "contact_strains": [0.0094, -0.0287], "area_A2": 58.78, "weight": 0.5, "values": {"electron_barrier_eV": 1.733, "hole_barrier_eV": 0.009, "work_function_of_slab_underside_eV": 4.205, "vacuum_level_change_on_adding_sheet_eV": 0.933, "rigid_work_of_separation_J_per_m2": 5.081, "spacing_between_outer_planes_A": 1.799}, "largest_force_eV_per_A": 0.03, "structure_from_learned_potential": {"cell_A": [[0.0, 6.382, 0.0], [-9.211, -3.191, 0.0], [0.0, 0.0, 28.796]], "symbols": ["Pt", "Se", "Se", "Pt", "Se", "Se", "Pt", "Se", "Se", "Pt", "Se", "Se", "Pt", "Se", "Se", "W", "W", "W", "W", "W", "W", "W", "W", "W", "W", "W", "W", "W", "W", "W", "W", "W", "W", "W", "W", "W", "W", "W", "W", "W", "W", "W", "W", "W", "W", "W", "W", "W", "W", "W", "W", "W", "W", "W", "W", "W", "W"], "positions_A": [[-11.152, 1.316, 20.149], [-10.896, 3.586, 21.31], [-9.264, 1.582, 18.512], [-7.473, 0.938, 20.172], [-7.273, 3.264, 21.113], [-5.712, 1.444, 18.408], [-8.945, 4.934, 20.942], [-9.41, 7.071, 21.796], [-7.497, 4.783, 17.89], [-3.568, 1.008, 19.867], [-3.764, 3.177, 21.059], [-1.813, 1.586, 17.961], [-5.59, 4.123, 19.576], [-5.476, 6.182, 21.109], [-3.547, 4.742, 18.273], [-0.011, 0.046, 16.516], [-3.088, 0.007, 16.361], [-6.14, 0.001, 16.354], [-0.043, 3.2, 16.468], [-3.061, 3.181, 16.335], [-6.089, 3.161, 16.446], [-1.542, 4.792, 14.895], [-4.65, 4.78, 14.833], [-7.698, -1.605, 14.866], [-1.502, 1.592, 14.831], [-4.57, 1.594, 14.83], [-7.664, 1.598, 14.929], [-3.07, 3.191, 13.251], [-6.141, 3.191, 13.251], [0.0, 6.382, 13.251], [-3.07, 0.0, 13.251], [-6.141, 0.0, 13.251], [0.0, 3.191, 13.251], [-4.606, 1.595, 11.653], [-7.676, 1.595, 11.653], [-1.535, 4.786, 11.653], [-4.606, 4.786, 11.653], [-7.676, -1.595, 11.653], [-1.535, 1.595, 11.653], [-6.141, 0.0, 10.082], [0.0, 3.191, 10.082], [-3.07, 3.191, 10.082], [-6.141, 3.191, 10.082], [0.0, 6.382, 10.082], [-3.07, 0.0, 10.082], [-7.676, -1.595, 8.425], [-1.535, 1.595, 8.425], [-4.606, 1.595, 8.425], [-7.676, 1.595, 8.425], [-1.535, 4.786, 8.425], [-4.606, 4.786, 8.425], [0.0, 6.382, 7.0], [-3.07, 0.0, 7.0], [-6.141, 0.0, 7.0], [0.0, 3.191, 7.0], [-3.07, 3.191, 7.0], [-6.141, 3.191, 7.0]]}, "structure_after_dft": {"cell_A": [[0.0, 6.382, 0.0], [-9.211, -3.191, 0.0], [0.0, 0.0, 28.796]], "symbols": ["Pt", "Se", "Se", "Pt", "Se", "Se", "Pt", "Se", "Se", "Pt", "Se", "Se", "Pt", "Se", "Se", "W", "W", "W", "W", "W", "W", "W", "W", "W", "W", "W", "W", "W", "W", "W", "W", "W", "W", "W", "W", "W", "W", "W", "W", "W", "W", "W", "W", "W", "W", "W", "W", "W", "W", "W", "W", "W", "W", "W", "W", "W", "W"], "positions_A": [[-11.191, 1.494, 20.12], [-10.833, 3.595, 21.375], [-9.249, 1.588, 18.48], [-7.445, 0.935, 20.138], [-7.208, 3.212, 21.116], [-5.651, 1.418, 18.415], [-8.879, 4.858, 20.915], [-9.441, 7.016, 21.679], [-7.474, 4.798, 17.826], [-3.48, 0.995, 19.945], [-3.748, 3.219, 20.953], [-1.862, 1.582, 17.916], [-5.617, 4.23, 19.604], [-5.488, 6.211, 21.16], [-3.609, 4.85, 18.25], [-0.019, 0.046, 16.483], [-3.082, -0.015, 16.297], [-6.126, 0.029, 16.32], [-0.023, 3.152, 16.426], [-3.076, 3.211, 16.325], [-6.082, 3.12, 16.421], [-1.533, 4.793, 14.854], [-4.646, 4.771, 14.809], [-7.689, -1.614, 14.864], [-1.511, 1.603, 14.825], [-4.575, 1.598, 14.81], [-7.67, 1.597, 14.881], [-3.07, 3.191, 13.243], [-6.141, 3.191, 13.243], [0.0, 6.382, 13.243], [-3.07, 0.0, 13.243], [-6.141, 0.0, 13.243], [0.0, 3.191, 13.243], [-4.606, 1.595, 11.664], [-7.676, 1.595, 11.664], [-1.535, 4.786, 11.664], [-4.606, 4.786, 11.664], [-7.676, -1.595, 11.664], [-1.535, 1.595, 11.664], [-6.141, 0.0, 10.086], [0.0, 3.191, 10.086], [-3.07, 3.191, 10.086], [-6.141, 3.191, 10.086], [0.0, 6.382, 10.086], [-3.07, 0.0, 10.086], [-7.676, -1.595, 8.458], [-1.535, 1.595, 8.458], [-4.606, 1.595, 8.458], [-7.676, 1.595, 8.458], [-1.535, 4.786, 8.458], [-4.606, 4.786, 8.458], [0.0, 6.382, 7.033], [-3.07, 0.0, 7.033], [-6.141, 0.0, 7.033], [0.0, 3.191, 7.033], [-3.07, 3.191, 7.033], [-6.141, 3.191, 7.033]]}}], "notes_on_the_results": {"notes": ["in the first cell, the atoms of the sheet's lowest plane lie from 1.37 to 2.23 Å over the contact's top plane, and the barriers are means over places that differ by up to 0.58 eV", "in the second cell, the atoms of the sheet's lowest plane lie from 1.45 to 2.10 Å over the contact's top plane, and the barriers are means over places that differ by up to 0.80 eV", "in the slab's own method the sheet's valence edge lies at +0.03 eV from the Fermi level, so with 0.1 eV of smearing holes enter that band and hold the Fermi level there; the hole barrier uses HSE06's edge with its spin–orbit shift, which lies at +0.08 eV from that one", "a bond in the sheet has changed by over 10%, so the barriers only say where the free sheet's edges would lie"]}, "run_times": ["starting structure from the learned potential PET-MAD, 2 runs (51 to 57 atoms): 62 to 63 s each on 16 vCPUs (AMD EPYC).", "r²SCAN+rVV10 relaxation in our DFT code, 2 runs (51 to 57 atoms): 331 to 390 s each on 16 vCPUs (Intel Xeon).", "r²SCAN+rVV10 single point in our DFT code, 2 runs (51 to 57 atoms): 148 to 155 s each on 16 vCPUs (AMD EPYC).", "r²SCAN+rVV10 single points on the whole and its two parts in our DFT code, 2 runs (51 to 57 atoms): 114 to 216 s each on 16 vCPUs (AMD EPYC, Intel Xeon)."]}